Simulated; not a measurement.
{"material": "amorphous Ge₉In₇Te₇₂S₁₂", "family": "selector and phase-change alloys", "design": {"base": "Te", "second": "S", "second_percent": 12, "third": "In", "third_percent": 7, "fourth": "Ge", "fourth_percent": 9}, "nominal_atomic_percent": {"Ge": 9.0, "In": 7.0, "S": 12.0, "Te": 72.0}, "method": "One cell of this glass, which learned potentials quenched from the melt and DFT then relaxed. One cell's values scatter about the glass's. The melts were cooled under a load, which was chosen to bring six trial glasses near their measured densities. So fast a quench leaves more disorder than a real glass has, and the composition may really crystallise or unmix. VASP then calculated the cells in r²SCAN+rVV10 at one k-point, without spin. A cell counts as relaxed if no force is over 0.15 eV/Å. A learned potential proposes how the ions follow a strain or a field, and directions in which it slides are pinned. That can leave one cell's modulus a fifth too high. The moduli are Voigt's averages, an upper bound. Neighbours are counted within 0.4 Å of the sum of their covalent radii but not across four-membered rings, and their means are over the atoms. The mean bond length averages each kind of bond's median. The formation energy is from the elements' crystals and molecules, whose runs had their own cutoff and k-meshes, with no correction. The electrons' responses are plain r²SCAN's. The spectrum is of independent electrons on a finer mesh, with the empty bands raised by HSE06's shift. Tauc's line is fitted where α is 100,000 to 400,000 per cm. The index is at 1550 nm, from that spectrum alone. The index leaves out the defects' absorption, below the Tauc gap or under 0.25 eV in r²SCAN. A nearly gapless cell's index can be a fifth from the others'.", "check_against_measurements": {"summary": "Against measurements on chalcogenide films and glasses, this method's mean error, and its root-mean-square error in a change, were: density 3% low and 4% (32 cases, and 1 with no value); Young's modulus 14% low and 20% (32 cases); index 7% high and 11% (18 cases); dielectric constant κ 4% high and 24% (8 cases, and 2 with no value); Tauc gap 22% low and 29% (27 cases). Over amorphous materials of all sorts, they were 1% high and 2% for 50 bond lengths, and 1% high and 13% for 53 coordination numbers. Between like materials the Tauc gap did no better than predicting no change. There were too few cases to judge dielectric constant κ. No formation energy or thermal conductivity was compared.", "properties": {"density": {"bar": "met", "least_change_taken_as_resolved": "10%"}, "Young's modulus": {"bar": "missed, with an error in a change of 20%, against a bar of 13% and 44% for predicting no change", "least_change_taken_as_resolved": "22%"}, "refractive index": {"bar": "missed, with an error in a change of 11%, against a bar of 3.5% and 22% for predicting no change", "least_change_taken_as_resolved": "13%"}, "mean bond length": {"bar": "missed, with an error in a change of 2.7% among films, against a bar of 2% and 22% for predicting no change", "least_change_taken_as_resolved": "4%"}, "mean coordination number": {"bar": "missed, with an error in a change of 13% (15% among films), against a bar of 10% and 69% for predicting no change", "least_change_taken_as_resolved": "17%"}}, "failed": {"Tauc gap, between like materials": "an error in a change of 29%, against a bar of 9% and 24% for predicting no change"}}, "atoms_in_the_cell": {"Ge": 9, "In": 6, "S": 12, "Te": 71}, "density_g_per_cm3": 5.35, "youngs_modulus_gpa": 22.699, "mean_coordination": 2.633, "mean_bond_length_angstrom": 2.717, "formation_energy_ev_per_atom": -0.032, "refractive_index": 4.155, "tauc_gap_ev": 0.593, "bulk_modulus_gpa": 16.566, "shear_modulus_gpa": 8.925, "hse06_gap_between_levels_at_gamma_ev": 0.385, "failures": ["It gave no response to a field. Its gap in r²SCAN is under 0.25 eV, which is too narrow for a finite field."], "structure_from_the_learned_potential": {"cubic_cell_side_angstrom": 14.916, "positions_angstrom": {"Ge": [[9.997, 3.674, 3.348], [12.389, 14.528, 8.506], [11.899, 5.327, 0.151], [12.083, 12.667, 12.066], [14.873, 7.403, 0.21], [0.391, 10.749, 2.168], [10.878, 12.379, 6.178], [11.981, 10.49, 3.339], [10.841, 4.435, 11.438]], "In": [[2.546, 6.34, 11.625], [8.679, 10.243, 4.457], [13.805, 7.847, 11.012], [0.088, 14.217, 11.676], [11.586, 1.401, 12.098], [14.534, 4.094, 12.842]], "S": [[0.186, 5.649, 10.933], [12.966, 3.435, 14.673], [9.813, 10.534, 6.648], [9.797, 2.988, 12.741], [13.035, 6.823, 1.372], [11.325, 12.568, 3.978], [13.159, 10.814, 1.442], [12.681, 3.28, 10.825], [10.268, 9.198, 2.839], [1.116, 5.676, 14.355], [13.869, 11.954, 11.053], [12.709, 12.567, 7.472]], "Te": [[3.568, 6.582, 8.925], [12.872, 1.043, 3.113], [4.69, 12.107, 2.355], [10.569, 14.171, 10.432], [11.419, 6.595, 12.805], [3.303, 1.177, 6.858], [7.264, 1.02, 11.727], [4.237, 4.334, 12.749], [5.481, 3.42, 8.924], [1.455, 4.041, 3.524], [1.294, 1.851, 12.834], [5.719, 4.774, 2.938], [1.778, 12.477, 7.687], [0.242, 8.722, 8.564], [6.343, 13.574, 12.863], [13.422, 9.463, 5.229], [1.497, 8.377, 2.064], [5.618, 11.334, 10.037], [12.563, 3.724, 3.781], [8.817, 12.435, 0.977], [6.964, 8.159, 5.145], [2.627, 9.02, 12.511], [3.684, 7.441, 5.202], [11.141, 1.32, 7.015], [12.965, 14.511, 13.785], [0.189, 11.584, 4.632], [1.97, 12.336, 0.825], [11.786, 8.84, 9.292], [5.279, 10.677, 14.674], [2.13, 10.411, 9.655], [9.309, 5.103, 9.467], [9.805, 1.099, 0.688], [0.873, 0.643, 5.75], [1.605, 4.612, 7.593], [4.903, 1.314, 3.877], [7.812, 9.91, 0.55], [12.598, 5.854, 7.621], [14.57, 0.666, 9.275], [3.129, 2.568, 10.629], [11.224, 6.565, 5.348], [14.481, 9.293, 13.327], [3.196, 14.42, 9.208], [6.914, 2.259, 5.593], [8.689, 10.916, 11.33], [10.727, 10.828, 13.239], [5.864, 0.375, 1.393], [9.126, 1.212, 3.367], [5.91, 12.709, 6.512], [6.905, 4.753, 11.171], [5.441, 6.61, 14.377], [4.998, 4.967, 5.632], [9.538, 5.223, 1.254], [6.261, 7.327, 8.928], [6.404, 7.507, 2.422], [5.891, 9.817, 7.631], [0.319, 1.295, 1.677], [14.032, 3.558, 6.698], [3.909, 14.594, 13.663], [3.11, 4.991, 1.642], [7.438, 12.607, 3.458], [7.339, 2.272, 0.052], [2.539, 12.836, 11.943], [9.193, 14.298, 6.657], [5.487, 9.266, 11.962], [3.51, 11.992, 5.369], [1.157, 6.297, 5.368], [6.85, 0.978, 8.965], [1.742, 14.382, 3.259], [8.928, 4.83, 5.41], [9.195, 8.303, 10.247], [7.993, 6.543, 13.362]]}}, "structure_relaxed_by_dft": {"cubic_cell_side_angstrom": 14.96, "positions_angstrom": {"Ge": [[10.266, 3.644, 3.314], [12.3, 14.528, 8.542], [11.988, 5.362, 0.132], [12.048, 12.731, 12.099], [14.893, 7.509, 0.165], [0.323, 10.907, 2.115], [10.814, 12.385, 6.175], [12.014, 10.5, 3.34], [10.846, 4.515, 11.488]], "In": [[2.332, 6.441, 11.886], [8.682, 10.25, 4.378], [13.773, 7.991, 10.998], [0.051, 14.282, 11.695], [11.546, 1.411, 12.04], [14.444, 4.15, 12.777]], "S": [[0.071, 5.75, 10.897], [13.028, 3.451, 14.74], [9.702, 10.563, 6.651], [9.777, 3.039, 12.739], [13.115, 6.844, 1.38], [11.27, 12.566, 3.971], [13.125, 10.888, 1.418], [12.66, 3.323, 10.82], [10.356, 9.115, 2.879], [1.076, 5.759, 14.318], [13.812, 11.997, 11.067], [12.613, 12.554, 7.523]], "Te": [[3.344, 6.819, 9.056], [13.341, 1.092, 3.465], [5.026, 12.083, 2.453], [10.446, 14.206, 10.473], [11.473, 6.661, 12.875], [3.937, 0.753, 6.793], [7.204, 1.078, 11.993], [4.177, 4.36, 12.596], [5.515, 3.191, 8.79], [1.446, 3.965, 3.426], [1.232, 1.956, 12.812], [5.743, 4.828, 2.852], [1.704, 12.591, 7.71], [0.233, 8.747, 8.51], [6.291, 13.674, 13.141], [13.508, 9.595, 5.241], [1.434, 8.526, 2.037], [5.674, 11.172, 10.09], [12.792, 3.769, 4.016], [9.14, 12.307, 0.707], [7.002, 8.173, 5.169], [2.58, 9.174, 12.56], [3.525, 7.352, 5.179], [11.122, 1.27, 6.982], [12.948, 14.614, 13.778], [0.142, 11.809, 4.578], [1.839, 12.484, 0.724], [11.743, 8.913, 9.281], [5.421, 10.662, 14.836], [2.021, 10.486, 9.692], [9.36, 5.156, 9.478], [9.777, 1.09, 0.566], [1.435, 0.803, 5.73], [1.767, 4.518, 7.787], [4.975, 1.756, 3.645], [7.934, 9.797, 0.637], [12.689, 5.839, 7.765], [14.488, 0.647, 9.292], [3.07, 2.546, 10.593], [11.41, 6.614, 5.433], [14.449, 9.408, 13.348], [3.235, 14.359, 9.288], [7.044, 2.468, 5.413], [8.572, 10.978, 11.428], [10.713, 10.904, 13.34], [5.904, 0.439, 1.348], [9.48, 1.13, 3.269], [5.809, 12.437, 6.695], [6.912, 4.702, 11.101], [5.324, 6.622, 14.458], [5.027, 4.94, 5.607], [9.654, 5.16, 1.264], [6.076, 6.946, 9.095], [6.081, 7.649, 2.519], [5.778, 9.658, 7.637], [0.56, 1.321, 1.75], [14.113, 3.522, 6.923], [3.8, 14.656, 13.796], [3.141, 5.03, 1.585], [7.65, 12.675, 3.256], [7.384, 2.46, 0.166], [2.485, 12.898, 12.065], [9.141, 14.34, 6.596], [5.445, 9.211, 12.05], [3.433, 11.833, 5.458], [1.095, 6.111, 5.502], [7.068, 0.937, 9.197], [2.065, 14.356, 3.147], [9.081, 4.84, 5.313], [9.216, 8.429, 10.379], [7.803, 6.527, 13.26]]}}, "run_times": ["melt and quench on a learned NEP in LAMMPS, and an anneal on PET-MAD-S 1.6, 6 runs (97 to 102 atoms): 949 to 1,612 s each on 4 vCPUs (AMD EPYC).", "r²SCAN+rVV10 relaxation in VASP, 6 runs (97 to 102 atoms): 1,266 to 3,472 s each on 16 vCPUs (AMD EPYC, Intel Xeon).", "a step, with no result, 4 runs: 95 to 179 s each on 16 vCPUs (AMD EPYC, Intel Xeon).", "r²SCAN+rVV10 elastic constants in VASP, 6 runs (97 to 102 atoms): 885 to 2,104 s each on 16 vCPUs (AMD EPYC, Intel Xeon).", "HSE06 levels in VASP, 4 runs (97 to 102 atoms): 213 to 320 s each on 16 vCPUs (AMD EPYC, Intel Xeon).", "r²SCAN optical spectrum in VASP, 4 runs (97 to 102 atoms): 569 to 1,205 s each on 16 vCPUs (AMD EPYC)."]}